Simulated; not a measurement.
{"formula": "PdO2", "space_group": "P6_3mc", "property": "phonon spectrum", "method": {"name": "harmonic phonons by finite displacements in r²SCAN+rVV10", "program": "The DFT code for the forces and phonopy 4.13 for the interpolation, with our own scripts for the force constants and sums", "known_error": "In our tests of r²SCAN on insulators without moments, the highest optical frequency at Γ, without any longitudinal shift, was typically 1.3% from the measured one (91 crystals) and the entropy at 298 K 1.2% (62), with nine in ten within about 6 and 4%, but one soft polar mode was 30% too low."}, "notes": ["The force constants are from frozen waves at 8 distinct wavevectors, on a superlattice that is at least 10 Å across.", "The LO–TO splitting is from Born charges and ε∞ found by perturbation theory with r²SCAN.", "The optical frequencies at Γ are without the shift of the longitudinal modes.", "The sums over the modes are given whether or not the crystal survives to each temperature, and leave out anharmonicity and thermal expansion.", "An instability between the calculated wavevectors could be missed, as could a weak one to a uniform strain.", "The Debye temperature is that of a Debye spectrum with the same mean frequency, and can lie far from the usual one, which rests on the sound waves.", "The dispersion's lines are in the reciprocal axes of the conventional cell, and run from Γ up to the wave that doubles the primitive cell. A point with * is interpolated, which is least sure for the lowest branches, and can make a real mode imaginary. At ζ = 0 the longitudinal modes have their shift for that direction.", "The remaining notes are on the crystal's structure and ground state.", "In our tests on compounds of Rh, Ir, Pd, Pt or Au with oxygen or a halogen, the gap in r²SCAN+rVV10 was typically 30 to 50% narrower than HSE06's, which may itself be too wide."], "caution": "Some of these results are doubtful; see the notes after them.", "values": {"has_imaginary_modes": false, "highest_frequency_cm-1": 639, "optical_frequencies_at_gamma_cm-1": [44, 44, 74, 506, 507, 507, 513, 513, 522, 542, 542, 553, 553, 595, 617], "highest_longitudinal_frequency_at_gamma_cm-1": 639, "frequencies_at_zone_boundary_cm-1": {"A": [31, 31, 31, 31, 52, 52, 509, 509, 509, 509, 514, 514, 548, 548, 548, 548, 611, 611], "M": [177, 188, 239, 242, 355, 356, 429, 437, 497, 504, 515, 522, 523, 541, 559, 562, 593, 602], "L": [182, 182, 240, 240, 356, 356, 434, 434, 499, 499, 516, 516, 533, 533, 562, 562, 597, 597]}, "dispersion_cm-1": {"(ζ, 0, 0)": {"ζ = 0": [0, 0, 0, 44, 44, 74, 506, 507, 507, 513, 514, 522, 542, 553, 553, 595, 617, 639], "ζ = 1/8*": [29, 68, 71, 85, 105, 109, 513, 515, 516, 517, 521, 532, 541, 551, 575, 585, 597, 633], "ζ = 1/4*": [87, 92, 144, 152, 210, 215, 512, 513, 520, 525, 528, 534, 539, 545, 553, 564, 597, 618], "ζ = 3/8*": [144, 157, 210, 214, 307, 312, 461, 474, 509, 513, 516, 518, 530, 543, 566, 576, 583, 604], "ζ = 1/2": [177, 188, 239, 242, 355, 356, 429, 437, 497, 504, 515, 522, 523, 541, 559, 562, 593, 602]}, "(ζ, ζ, 0)": {"ζ = 0": [0, 0, 0, 44, 44, 74, 506, 507, 507, 513, 514, 522, 542, 553, 553, 595, 617, 639], "ζ = 1/6": [101, 105, 169, 174, 244, 248, 490, 500, 511, 523, 539, 544, 548, 550, 557, 557, 592, 605], "ζ = 1/4*": [155, 161, 259, 259, 322, 323, 468, 474, 491, 495, 533, 535, 542, 542, 561, 570, 589, 591], "ζ = 1/3": [176, 176, 313, 314, 314, 315, 466, 466, 495, 502, 502, 505, 553, 562, 562, 575, 589, 589], "ζ = 1/2": [177, 188, 239, 242, 355, 356, 429, 437, 497, 504, 515, 522, 523, 541, 559, 562, 593, 602]}, "(0, 0, ζ)": {"ζ = 0": [0, 0, 0, 44, 44, 74, 506, 507, 507, 513, 513, 522, 542, 542, 553, 553, 604, 617], "ζ = 1/8*": [9, 9, 14, 44, 44, 72, 507, 507, 507, 513, 513, 522, 542, 542, 553, 553, 604, 617], "ζ = 1/4*": [17, 17, 28, 41, 41, 68, 507, 507, 508, 512, 512, 520, 544, 544, 552, 552, 606, 615], "ζ = 3/8*": [25, 25, 37, 37, 40, 61, 508, 508, 511, 511, 511, 517, 546, 546, 550, 550, 608, 613], "ζ = 1/2": [31, 31, 31, 31, 52, 52, 509, 509, 509, 509, 514, 514, 548, 548, 548, 548, 611, 611]}}, "density_of_states": {"bin_width_cm-1": 40, "percent_of_modes": [0, 3, 3, 5, 7, 4, 4, 3, 4, 0, 1, 6, 16, 23, 18, 3]}, "mean_frequency_cm-1": 424, "mean_frequency_by_element_cm-1": {"Pd": 267, "O": 503}, "debye_temperature_of_the_mean_frequency_K": 814, "widest_gap_cm-1": 73, "branch_groups": [{"branches": 6, "range_cm-1": [0, 356], "kinetic_energy_percent": {"Pd": 82, "O": 18}}, {"branches": 12, "range_cm-1": [429, 639], "kinetic_energy_percent": {"O": 91}}], "zero_point_energy_meV_per_atom": 78.9, "vibrational_free_energy_meV_per_atom": {"50 K": 79, "100 K": 78, "200 K": 72, "298 K": 60, "600 K": -11, "1000 K": -158}, "vibrational_entropy_J_per_K_mol_atoms": {"50 K": 0.9, "100 K": 3.1, "200 K": 8.9, "298 K": 14.8, "600 K": 29.1, "1000 K": 41.1}, "isochoric_heat_capacity_J_per_K_mol_atoms": {"50 K": 1.8, "100 K": 5.0, "200 K": 12.4, "298 K": 17.4, "600 K": 22.6, "1000 K": 24.1}, "isochoric_specific_heat_at_298_K_J_per_g_K": 0.377, "mean_on_site_force_constant_N_per_m": {"Pd": 596, "O": 251}, "rms_displacement_along_one_axis_at_298_K_Å": {"Pd": 0.067, "O": 0.08}, "rms_displacement_along_one_axis_at_0_K_Å": {"Pd": 0.03, "O": 0.05}, "rms_displacement_by_axis_at_298_K_Å": {"Pd": {"c": 0.092, "perpendicular to c": 0.05}, "O": {"c": 0.097, "perpendicular to c": 0.069}}}, "structure": {"cell": {"a": 3.049, "c": 8.374}, "sites": [["Pd", "2b", "1/3", "2/3", 0], ["O", "2a", 0, 0, 0.1157], ["O", "2b", "1/3", "2/3", 0.3844]], "relaxed_in": "r²SCAN+rVV10", "starting_structure": "a calculated one from the Alexandria database"}, "ground_state": {"method": "r²SCAN+rVV10", "program": "dft", "energy_above_hull_meV_per_atom": 32, "magnetic_order": "none"}, "notes_on_the_results": {"notes": ["The zone's boundary is listed only where a wave doubles the cell. The softest mode there has 78% of its kinetic energy on Pd and 22% on O, and moves the atoms mostly perpendicular to c.", "The displacements are rough, since they rest on long waves that slide layers, chains or molecules past one another.", "The remaining notes are on the crystal's structure and ground state.", "The crystal lies 32 meV per atom above another structure of this formula, one built by analogy with a form of PtO₂, in space group Pnnm."]}, "run_times": {"this_property": ["r²SCAN+rVV10 single point, 7 runs (6 atoms, 432 k-points): 14 to 28 s each on 4 vCPUs (Intel Xeon), summing to 2.8 min.", "r²SCAN+rVV10 single point, 31 runs: from 11 s (12 atoms, 216 k-points) to 84 s (36 atoms, 72 k-points) on 16 vCPUs (Intel Xeon), summing to 16 min.", "r²SCAN DFPT permittivity and Born charges with their ground state (6 atoms, 324 k-points, further k-points of its own for the field's response): 20 s on 4 vCPUs (Intel Xeon).", "phonopy, phonon spectrum and thermal properties from given force constants (6 atoms): 2 s on 4 vCPUs (Intel Xeon).", "phonopy, phonon density of states from given force constants (6 atoms): 2 s on 4 vCPUs (Intel Xeon).", "phonopy, phonon dispersion from given force constants (6 atoms): 1 s on 4 vCPUs (Intel Xeon).", "Together these used 4.5 vCPU-hours."]}}